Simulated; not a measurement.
{"material": "amorphous In₈₀Sn₂₀ oxide", "family": "amorphous oxide semiconductors", "design": {"base": "In", "second": "Sn", "second_percent": 20, "third": null, "third_percent": 0, "fourth": null, "fourth_percent": 0}, "nominal_atomic_percent": {"In": 30.77, "O": 61.54, "Sn": 7.69}, "method": "One cell of this glass, which learned potentials quenched from the melt and DFT then relaxed. One cell's values scatter about the glass's. Springs kept the hot anions from pairing. So fast a quench leaves more disorder than a real glass has, and the composition may really crystallise or unmix. VASP then calculated the cells in r²SCAN+rVV10 at one k-point, without spin. A cell counts as relaxed if no force is over 0.15 eV/Å. A learned potential proposes how the ions follow a strain or a field, and directions in which it slides are pinned. That can leave one cell's modulus a fifth too high. The moduli are Voigt's averages, an upper bound. Neighbours are counted within 1.32 times the cation's usual distance to its three nearest anions, and their means are over the cations. The mean bond length averages each kind of bond's median. The formation energy is from the elements' crystals and molecules, whose runs had their own cutoff and k-meshes, with no correction. The electrons' responses are plain r²SCAN's. The spectrum is of independent electrons on a finer mesh, with the empty bands raised by HSE06's shift. Tauc's line is fitted where α is 30,000 to 200,000 per cm, and no gap is given where it ends well below the cells' lowest transitions. The index is at 633 nm, from ε∞ in a finite field, with that spectrum's dispersion.", "check_against_measurements": {"summary": "Against measurements on dense films and bulk glasses of oxides and oxynitrides, this method's mean error, and its root-mean-square error in a change, were: density 1% low and 5% (45 cases); Young's modulus 18% low and 21% (29 cases); index 1% high and 3% (34 cases); dielectric constant κ 3% low and 37% (76 cases); Tauc gap 13% low and 23% (31 cases, and 1 with no value). Over amorphous materials of all sorts, they were 1% high and 2% for 50 bond lengths, and 1% high and 13% for 53 coordination numbers. No formation energy or thermal conductivity was compared.", "properties": {"density": {"bar": "met", "least_change_taken_as_resolved": "12%"}, "Young's modulus": {"bar": "missed, with an error in a change of 21% (23% among films), against a bar of 11% and 64% for predicting no change", "least_change_taken_as_resolved": "26%"}, "refractive index": {"bar": "missed, with an error in a change of 4.1% among films, against a bar of 3.5% and 19% for predicting no change", "least_change_taken_as_resolved": "7%"}, "dielectric constant κ": {"bar": "missed, with an error in a change of 37% (45% among films), against a bar of 15% and 90% for predicting no change", "least_change_taken_as_resolved": "57%"}, "mean bond length": {"bar": "missed, with an error in a change of 2.7% among films, against a bar of 2% and 22% for predicting no change", "least_change_taken_as_resolved": "4%"}, "mean coordination number": {"bar": "missed, with an error in a change of 13% (15% among films), against a bar of 10% and 69% for predicting no change", "least_change_taken_as_resolved": "17%"}}}, "atoms_in_the_cell": {"In": 30, "O": 61, "Sn": 8}, "density_g_per_cm3": 6.584, "youngs_modulus_gpa": 88.001, "mean_coordination": 5.526, "mean_bond_length_angstrom": 2.135, "formation_energy_ev_per_atom": -1.736, "bulk_modulus_gpa": 92.034, "shear_modulus_gpa": 32.821, "failures": [], "structure_from_the_learned_potential": {"cubic_cell_side_angstrom": 11.091, "positions_angstrom": {"In": [[8.595, 9.603, 2.268], [4.587, 7.137, 9.077], [0.235, 4.683, 2.14], [7.718, 9.3, 5.634], [8.731, 0.93, 4.8], [0.52, 9.94, 6.078], [5.021, 7.107, 5.189], [5.902, 8.593, 0.613], [8.14, 6.435, 3.863], [11.078, 6.384, 9.794], [6.04, 4.274, 9.649], [4.153, 4.014, 6.547], [6.874, 0.663, 10.717], [0.085, 8.111, 3.445], [0.458, 9.893, 10.685], [6.314, 1.251, 7.6], [8.504, 2.618, 2.386], [0.29, 0.148, 2.496], [1.336, 4.003, 8.212], [2.342, 7.712, 0.966], [2.973, 2.207, 2.469], [8.783, 3.447, 8.929], [3.017, 4.443, 11.075], [4.431, 9.945, 6.72], [3.201, 9.775, 3.366], [7.578, 3.698, 5.612], [0.692, 2.836, 5.079], [5.767, 4.83, 2.415], [8.169, 6.51, 7.444], [5.877, 0.602, 3.064]], "O": [[1.247, 1.699, 3.484], [0.422, 7.873, 5.6], [4.713, 6.612, 3.016], [7.905, 4.665, 10.481], [4.097, 7.704, 10.992], [10.104, 3.183, 1.263], [7.018, 7.382, 5.496], [9.138, 7.32, 10.137], [5.327, 10.386, 10.326], [9.088, 8.411, 3.992], [4.304, 0.664, 7.931], [6.553, 7.718, 9.847], [0.336, 0.83, 7.27], [7.919, 4.853, 2.172], [8.195, 8.505, 7.582], [7.822, 9.869, 0.296], [2.459, 2.737, 6.796], [2.212, 5.696, 1.487], [10.433, 6.09, 3.685], [2.365, 10.331, 6.844], [2.281, 10.698, 9.742], [1.732, 2.338, 9.417], [6.902, 1.588, 1.449], [4.66, 7.936, 7.255], [10.643, 9.286, 1.686], [2.013, 5.451, 9.526], [9.495, 10.557, 6.123], [1.058, 10.028, 4.041], [10.112, 9.901, 9.154], [9.386, 0.559, 2.795], [7.329, 10.401, 3.801], [8.464, 1.948, 7.066], [10.477, 6.02, 0.809], [8.868, 5.477, 5.688], [0.332, 4.308, 6.467], [10.712, 4.125, 9.562], [7.45, 4.636, 7.82], [6.721, 2.33, 9.406], [5.794, 2.894, 6.421], [2.296, 9.887, 1.35], [6.346, 10.734, 6.311], [3.919, 0.716, 3.649], [1.124, 7.989, 10.436], [4.387, 9.05, 4.824], [5.026, 4.675, 0.341], [1.596, 3.269, 0.95], [4.924, 9.989, 1.857], [9.677, 1.699, 9.68], [7.704, 10.946, 8.846], [4.538, 5.048, 8.458], [3.511, 5.65, 5.451], [9.699, 2.813, 4.536], [4.001, 3.9, 3.018], [10.33, 6.391, 7.798], [2.162, 7.657, 3.126], [6.494, 5.067, 4.414], [1.403, 4.477, 3.871], [7.182, 2.167, 4.058], [7.507, 7.49, 1.738], [0.39, 0.654, 0.504], [3.893, 1.623, 0.706]], "Sn": [[2.968, 5.664, 3.439], [10.783, 6.053, 5.822], [3.653, 10.856, 0.16], [2.312, 0.864, 8.084], [8.204, 9.0, 9.505], [0.154, 2.457, 10.814], [8.499, 6.12, 0.581], [9.559, 0.453, 8.058]]}}, "structure_relaxed_by_dft": {"cubic_cell_side_angstrom": 11.064, "positions_angstrom": {"In": [[8.57, 9.577, 2.265], [4.552, 7.121, 9.054], [0.226, 4.654, 2.159], [7.692, 9.28, 5.619], [8.716, 0.929, 4.795], [0.518, 9.876, 6.076], [5.003, 7.09, 5.175], [5.887, 8.567, 0.617], [8.112, 6.422, 3.847], [11.057, 6.372, 9.764], [6.032, 4.279, 9.618], [4.154, 4.013, 6.514], [6.861, 0.674, 10.69], [0.088, 8.085, 3.44], [0.45, 9.865, 10.65], [6.298, 1.249, 7.584], [8.482, 2.612, 2.383], [0.292, 0.136, 2.483], [1.359, 4.011, 8.196], [2.324, 7.68, 0.964], [2.957, 2.196, 2.468], [8.776, 3.451, 8.895], [3.014, 4.399, 11.057], [4.407, 9.929, 6.699], [3.188, 9.743, 3.357], [7.558, 3.685, 5.596], [0.691, 2.787, 5.104], [5.753, 4.812, 2.408], [8.133, 6.497, 7.404], [5.856, 0.603, 3.071]], "O": [[1.225, 1.697, 3.472], [0.467, 7.819, 5.59], [4.702, 6.599, 2.997], [7.899, 4.67, 10.442], [4.078, 7.704, 10.964], [10.064, 3.176, 1.248], [6.998, 7.358, 5.49], [9.14, 7.337, 10.139], [5.319, 10.355, 10.284], [9.075, 8.394, 4.003], [4.29, 0.677, 7.915], [6.537, 7.678, 9.819], [0.34, 0.887, 7.225], [7.905, 4.838, 2.169], [8.174, 8.489, 7.558], [7.797, 9.847, 0.295], [2.462, 2.732, 6.77], [2.203, 5.665, 1.485], [10.404, 6.071, 3.666], [2.343, 10.286, 6.853], [2.267, 10.682, 9.714], [1.748, 2.346, 9.408], [6.88, 1.587, 1.449], [4.64, 7.922, 7.234], [10.612, 9.245, 1.674], [2.037, 5.453, 9.511], [9.488, 10.521, 6.114], [1.05, 10.001, 4.044], [10.102, 9.875, 9.101], [9.362, 0.552, 2.79], [7.3, 10.36, 3.786], [8.452, 1.95, 7.033], [10.474, 5.998, 0.81], [8.843, 5.455, 5.661], [0.303, 4.268, 6.476], [10.7, 4.124, 9.534], [7.428, 4.623, 7.791], [6.713, 2.339, 9.382], [5.777, 2.878, 6.398], [2.278, 9.875, 1.347], [6.324, 10.716, 6.282], [3.894, 0.711, 3.653], [1.132, 7.972, 10.391], [4.382, 9.033, 4.81], [5.022, 4.663, 0.342], [1.587, 3.243, 0.969], [4.912, 9.97, 1.852], [9.653, 1.698, 9.653], [7.688, 10.925, 8.818], [4.534, 5.044, 8.42], [3.484, 5.648, 5.445], [9.674, 2.813, 4.515], [3.986, 3.888, 3.014], [10.293, 6.379, 7.771], [2.16, 7.638, 3.124], [6.455, 5.051, 4.413], [1.392, 4.459, 3.901], [7.151, 2.158, 4.048], [7.501, 7.473, 1.749], [0.358, 0.648, 0.495], [3.883, 1.63, 0.692]], "Sn": [[2.952, 5.648, 3.434], [10.763, 6.01, 5.8], [3.647, 10.83, 0.148], [2.302, 0.876, 8.061], [8.179, 8.983, 9.477], [0.153, 2.453, 10.788], [8.5, 6.11, 0.581], [9.546, 0.461, 8.029]]}}, "run_times": ["melt and quench on the learned potential PET-MAD-S 1.6, 3 runs (99 atoms): 3,208 to 3,982 s each on 16 vCPUs (AMD EPYC, Intel Xeon).", "r²SCAN+rVV10 relaxation in VASP, 6 runs (96 to 99 atoms): 483 to 2,304 s each on 16 vCPUs (AMD EPYC, Intel Xeon).", "r²SCAN response to a field in VASP, 4 runs (96 to 99 atoms): 1,564 to 3,455 s each on 16 vCPUs (AMD EPYC, Intel Xeon).", "r²SCAN+rVV10 force constants in VASP, 4 runs (96 to 99 atoms): 760 to 1,295 s each on 16 vCPUs (AMD EPYC, Intel Xeon).", "r²SCAN+rVV10 elastic constants in VASP, 6 runs (96 to 99 atoms): 1,526 to 2,085 s each on 16 vCPUs (AMD EPYC, Intel Xeon).", "HSE06 levels in VASP, 4 runs (96 to 99 atoms): 238 to 366 s each on 16 vCPUs (AMD EPYC, Intel Xeon).", "r²SCAN optical spectrum in VASP, 4 runs (96 to 99 atoms): 1,062 to 2,415 s each on 16 vCPUs (AMD EPYC, Intel Xeon).", "melt and quench on the learned potential PET-MAD-S 1.6 (with VASP's single points, to correct its pressure), 3 runs (96 atoms): 2,358 to 6,935 s each on 16 vCPUs (AMD EPYC)."]}